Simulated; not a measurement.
{"formula": "CuAs2O4", "space_group": "P4_2/mbc", "property": "the electronic and static permittivities, Born charges and optical vibrations at Γ", "method": {"name": "the dielectric response, starting from the crystal as relaxed in PBE0", "program": "our DFT code", "as_run": ["Our DFT code calculated the response to a field and the vibrations at Γ by perturbation theory in PBE0, for the relaxed crystal, in its magnetic order. The force constants come from a coarser k-mesh than usual, on which soft polar vibrations come out too soft."], "in_general": "Perturbation theory gives the electronic permittivity and, except in most magnets, the Born charges. Where it can't take the ground state's functional, another stands in. Harmonic vibrations give the ions' part. Against measurements, r²SCAN's electronic permittivity was typically 5% off (HSE06's 2%), at worst 31% high or 66% low, and the top frequency 3%. Across 120 crystals, r²SCAN's static permittivity was typically 4% off below 20, and 21% above. Our DFT code gives the electrons' response and force constants. A repeat uses VASP. Our own scripts take slopes where runs give only forces or Berry phases, impose symmetry and sum rules, find the modes, and apply Gonze and Lee's formulas."}, "notes": ["Our DFT code calculated the response to a field and the vibrations at Γ by perturbation theory in PBE0, for the relaxed crystal, in its magnetic order. The force constants come from a coarser k-mesh than usual, on which soft polar vibrations come out too soft."], "caution": "Some of these results are doubtful; see the notes after them.", "values": {"electronic_permittivity": null, "static_permittivity": null, "refractive_index": null, "birefringence": null, "lowest_optical_vibration_at_Γ_in_cm⁻¹": null, "highest_vibration_at_Γ_without_the_longitudinal_shift_in_cm⁻¹": null, "highest_vibration_at_Γ_with_the_longitudinal_shift_in_cm⁻¹": null}, "structure": {"cell": {"a": 8.856, "c": 5.561}, "sites": [["Cu", "4d", 0, 0.5, 0.25], ["As", "8h", 0.1571, 0.2084, 0], ["O", "8g", 0.2112, 0.7112, 0.25], ["O", "8h", 0.1155, 0.4028, 0]], "relaxed_in": "PBE0", "starting_structure": "a measured one from the Crystallography Open Database"}, "notes_on_the_results": {"notes": ["This tool's values are printed only as calculated, and are too unsure to count as results. It has a soft vibration that may be polar, which may need a finer k-mesh than is used for a cell of this size.", "Electronic permittivity ε∞, with the ions held: 3.14 in the plane of a and b and 3.95 along c, with a mean of 3.41. Well below the gap and above the vibrations, the mean gives a refractive index of 1.846, and the birefringence is 0.214, with the higher index for a field along c.", "Born charges in e, as means over directions: Cu +2.04 (principal values +1.65, +2.23 and +2.26), As +2.73 (principal values +1.70, +2.76 and +3.74), O1 −2.03 (principal values −3.97, −1.50 and −0.62), O2 −1.72 (principal values −2.79, −1.49 and −0.89).", "Static permittivity, with the ions free and the cell held: 5.88 in the plane of a and b and 8.81 along c, with a mean of 6.86. Of the 3.45 that the ions add to the mean, 1.45 comes from the vibration at 508 cm⁻¹ (kinetic energy 85% O and 14% As), 0.60 from that at 56 cm⁻¹ (56% Cu, 26% As and 18% O) and 0.31 from that at 738 cm⁻¹ (89% O). The polar vibrations' mean frequency, weighted by what each adds and taken over inverse squares, is 122 cm⁻¹.", "Optical vibrations at Γ, without the longitudinal shift, run from 27 to 830 cm⁻¹, and number 81. The lowest one's kinetic energy is 72% As and 28% O, and the highest one's 90% O and 10% As. With the field that a long polar wave brings, the polar vibrations reach 811 cm⁻¹ at most, so the highest frequency is still the 830 of one that isn't polar."], "on_the_method": {"caveats": ["This tool's values are printed only as calculated, and are too unsure to count as results. It has a soft vibration that may be polar, which may need a finer k-mesh than is used for a cell of this size."]}}, "run_times": {"this_calculation": ["Our DFT code, PBE0 DFPT Γ-point phonons with their ground state (28 atoms, 8 k-points, spin-polarised): 47 min on 32 vCPUs (AMD EPYC).", "Our DFT code, PBE0 single point (28 atoms, 12 k-points, spin-polarised): 37 s on 16 vCPUs (AMD EPYC).", "Our DFT code, PBE0 DFPT permittivity and Born charges with their ground state (28 atoms, 12 k-points, spin-polarised): 16 min on 32 vCPUs (AMD EPYC).", "Together these used 34 vCPU-hours."]}}